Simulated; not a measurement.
{"formula": "La2Y7", "space_group": "P-31m", "property": "a calculation that gave no result", "of": {"calculation": "magnetocrystalline anisotropy", "settings": {"functional": "r2SCAN", "self-consistent": false}}, "method": {"name": "magnetocrystalline anisotropy, for the crystal as relaxed in r²SCAN", "program": "dft"}, "notes": ["The remaining notes are on the crystal's structure and ground state.", "r²SCAN can give a metal moments that are too large, or that the real one lacks, and can choose the wrong order."], "caution": "The crystal's structure or ground state is in some doubt; see the notes after the results.", "structure": {"cell": {"a": 6.345, "c": 8.937}, "sites": [["La", "2c", "1/3", "2/3", 0], ["Y", "1a", 0, 0, 0], ["Y", "6k", 0.3338, 0, 0.3359]], "relaxed_in": "r²SCAN", "starting_structure": "a calculated one from the Alexandria database"}, "ground_state": {"method": "r²SCAN", "program": "dft", "energy_above_hull_meV_per_atom": 45, "magnetic_order": "ferromagnetic", "kind_of_order_is_decided_in_this_method": false}, "notes_on_the_results": {"notes": ["The anisotropy is not settled, since the spins' response to spin–orbit coupling could not be solved.", "The remaining notes are on the crystal's structure and ground state.", "The magnetic order is undecided, since a rougher run with opposed spins, which are slight within the atomic spheres, ended near or below parallel spins and wasn't followed up.", "In its magnetic order, a distortion shifts atoms by up to 0.02 Å, which is averaged out in the structure that is given."]}, "run_times": {"this_calculation": ["r²SCAN single point with force-theorem magnetic anisotropy, stopped by an error, 2 runs (9 atoms, 180 k-points, spin-polarised): 2.1 to 2.6 min each on 16 vCPUs (AMD EPYC)."]}}